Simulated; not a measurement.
{"formula": "Ba2TaVS6", "space_group": "C2/m", "property": "electric field gradients and quadrupole couplings", "method": {"name": "r²SCAN", "program": "dft", "known_error": "In our tests on 74 crystals, none a known magnet or with a U, 83 quadrupole couplings lay typically 10% from the measured ones, but small ones can be far off, and in four salts with nearly degenerate d orbitals Fe's Mössbauer splittings were mostly 1.6 to 3 times too large."}, "notes": ["The gradients are for atoms at rest. Vzz is the tensor's principal value of largest size. A coupling is the size of eQVzz/h, for the isotope's tabulated quadrupole moment Q (Stone, IAEA, INDC(NDS)-0833, 2021). A site's number counts its element's sites in the structure's order.", "Spin–orbit coupling is left out, which can move the gradients at and beside Ta. In our tests it moved some heavy elements' by next to nothing, and Bi's in Bi₂Se₃ by over half.", "The gradients are those of the magnetic state, whose order, uneven filling of the orbitals or slight distortion can give a site a gradient or an asymmetry that the structure's symmetry forbids. Where it makes a site's atoms differ, the largest is given. An NQR line leaves out the hyperfine field of that order, which would split it.", "The remaining notes are on the crystal's structure and ground state.", "r²SCAN can choose the wrong magnetic order, or give one to a crystal that really has none."], "caution": "Some of these results are doubtful; see the notes after them.", "values": {"sites": {"Ba1": {"Vzz_1e21_V_per_m2": 5.52, "asymmetry": 0.22, "isotope": "137Ba", "quadrupole_coupling_size_MHz": 31.5, "highest_NQR_line_MHz": 15.9}, "Ba2": {"Vzz_1e21_V_per_m2": 2.82, "asymmetry": 0.65, "isotope": "137Ba", "quadrupole_coupling_size_MHz": 16.1, "highest_NQR_line_MHz": 8.59}, "Ta1": {"Vzz_1e21_V_per_m2": -3.58, "asymmetry": 0.21, "isotope": "181Ta", "quadrupole_coupling_size_MHz": 274, "highest_NQR_line_MHz": 58.5}, "Ta2": {"Vzz_1e21_V_per_m2": -17.1, "asymmetry": 0.38, "isotope": "181Ta", "quadrupole_coupling_size_MHz": 1313, "highest_NQR_line_MHz": 277}, "V": {"Vzz_1e21_V_per_m2": 6.05, "asymmetry": 0.92, "Vzz_axis": "at 50° to its shortest bond (to S)", "isotope": "51V", "quadrupole_coupling_size_MHz": 7.61, "highest_NQR_line_MHz": 1.48}, "S1": {"Vzz_1e21_V_per_m2": 3.95, "asymmetry": 0.02, "isotope": "33S", "quadrupole_coupling_size_MHz": 6.63, "highest_NQR_line_MHz": 3.32}, "S2": {"Vzz_1e21_V_per_m2": 3.36, "asymmetry": 0.63, "isotope": "33S", "quadrupole_coupling_size_MHz": 5.64, "highest_NQR_line_MHz": 3.0}, "S3": {"Vzz_1e21_V_per_m2": 4.21, "asymmetry": 0.43, "isotope": "33S", "quadrupole_coupling_size_MHz": 7.07, "highest_NQR_line_MHz": 3.64}, "S4": {"Vzz_1e21_V_per_m2": 2.49, "asymmetry": 0.85, "isotope": "33S", "quadrupole_coupling_size_MHz": 4.19, "highest_NQR_line_MHz": 2.33}}}, "structure": {"cell": {"a": 11.902, "b": 6.807, "c": 12.315, "beta": 112}, "sites": [["Ba", "4i", 0.1282, 0, 0.3698], ["Ba", "4i", 0.2869, 0, 0.8753], ["Ta", "2a", 0, 0, 0], ["Ta", "2d", 0, 0.5, 0.5], ["V", "4i", 0.425, 0, 0.2448], ["S", "4i", 0.2186, 0, 0.0991], ["S", "4i", 0.3664, 0, 0.6087], ["S", "8j", 0.016, 0.2507, 0.8654], ["S", "8j", 0.1224, 0.2537, 0.6397]], "relaxed_in": "r²SCAN", "starting_structure": "a calculated one from the Alexandria database"}, "ground_state": {"method": "r²SCAN", "program": "dft", "energy_above_hull_meV_per_atom": 25, "magnetic_order": "antiferromagnetic", "kind_of_order_is_decided_in_this_method": false}, "notes_on_the_results": {"notes": ["By Löwdin's projections, V's d orbitals hold 3.64 electrons, and dxy + dx²−y² − (dxz + dyz)/2 − dz² is +0.44, with z along the axis of Vzz. These counts move charge from anions to cations, so they compare only between sites with like neighbours, and to about 0.03 electron. A positive imbalance makes Vzz more positive, but uneven p orbitals, which aren't counted, often outweigh it.", "Where the asymmetry is near 1, Vzz's sign and axis say little.", "The remaining notes are on the crystal's structure and ground state.", "The crystal's relaxation began in space group R-3m with 20 atoms in the primitive cell, and didn't keep that symmetry.", "The magnetic order is undecided, since the states that were compared may fill their orbitals differently.", "The ground state's band edges weren't searched for again with spin–orbit coupling, so its gap with that may be too wide.", "Calculated moments can open a gap as narrow as this crystal's in one that is really a metal, as r²SCAN's do in TaSe₂, though a real gap may also be wider."]}, "run_times": {"this_property": ["r²SCAN single point with electric field gradients (40 atoms, 48 k-points, spin-polarised): 53 s on 16 vCPUs (AMD EPYC).", "r²SCAN single point (40 atoms, 48 k-points, spin-polarised): 65 s on 16 vCPUs (AMD EPYC).", "Together these used 31 vCPU-minutes."]}}